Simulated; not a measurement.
{"formula": "Y3Cu3Sb4", "space_group": "I-43d", "property": "Seebeck coefficient against doping and temperature", "of": {"carriers": "electrons"}, "method": {"name": "Boltzmann equation at a constant relaxation time, on HSE06's bands with spin–orbit coupling, as our own script fitted them to its levels and r²SCAN's", "program": "The DFT code and BoltzTraP2 26.3.1", "known_error": "In our tests on 16 doped crystals with gaps under 1 eV in r²SCAN, it missed 66 measured coefficients by 20 μV/K in the median, and nine in ten by under 70."}, "notes": ["BoltzTraP2 interpolated the bands from 60 k-points that symmetry leaves distinct, and misses further points near the edges by about 1 meV.", "The undoped values hang on the gap, and the coefficient above all on the assumption that electrons and holes have the same relaxation time. At 300 K they hold only for a perfect crystal, since a real one's defects can outnumber so few carriers. At 300 K the coefficient can be tens of μV/K off, since the sums count no state over 18 kT from the Fermi level.", "Each mass is that of one parabolic band with as many electrons and the same conductivity or Seebeck coefficient. Those are of the electrons alone, and count the undoped crystal's own among them.", "While one sign of carrier conducts, the coefficient depends on how the relaxation time changes with energy, and not on its length. The second set of values has scattering in proportion to the density of states, which in doped crystals missed measurements by more, nearly always falling short, and sometimes had the wrong sign.", "Doping only moves the Fermi level in the static crystal's bands, which is crude at 10²¹ per cm³. Phonon drag and polarons are left out, and whether the crystal can be so doped or so heated isn't calculated."], "caution": "The crystal's structure or ground state is in some doubt; see the notes after the results.", "structure": {"cell": {"a": 9.569}, "sites": [["Y", "12a", 0.375, 0, 0.25], ["Cu", "12b", 0.875, 0, 0.25], ["Sb", "16c", 0.0782, 0.0782, 0.0782]], "relaxed_in": "r²SCAN", "starting_structure": "a calculated one from the Materials Project"}, "values": {"net_doping_per_cm3": [1e+18, 1e+19, 1e+20, 1e+21], "seebeck_coefficient_microvolt_per_K": {"300 K": [-377, -189, -59, -28], "600 K": [-402, -276, -113, -54], "900 K": [-166, -280, -163, -76]}, "seebeck_coefficient_with_scattering_by_density_of_states_microvolt_per_K": {"300 K": [-321, -140, -22, 8], "600 K": [-389, -215, -52, 16], "900 K": [-286, -247, -85, 18]}, "conductivity_over_relaxation_time_1e18_per_ohm_m_s": {"300 K": [0.1, 1.0, 8.3, 36], "600 K": [0.11, 0.9, 7.6, 36], "900 K": [0.47, 0.91, 6.6, 34]}, "undoped_seebeck_coefficient_microvolt_per_K": {"300 K": -340, "600 K": -200, "900 K": -130}, "undoped_seebeck_coefficient_with_scattering_by_density_of_states_microvolt_per_K": {"300 K": -801, "600 K": -423, "900 K": -285}, "undoped_conductivity_over_relaxation_time_1e18_per_ohm_m_s": {"300 K": 0.00014, "600 K": 0.052, "900 K": 0.44}, "undoped_carriers_of_each_sign_per_cm3": {"300 K": 960000000000000.0, "600 K": 4.1e+17, "900 K": 4.1e+18}, "fermi_level_above_the_conduction_band_bottom_eV": {"300 K": [-0.05, 0.02, 0.17, 0.48], "600 K": [-0.15, -0.03, 0.15, 0.47], "900 K": [-0.17, -0.1, 0.11, 0.45]}, "conductivity_mass_in_electron_masses": {"300 K": [0.27, 0.28, 0.34, 0.78], "600 K": [0.31, 0.31, 0.37, 0.79], "900 K": [0.37, 0.37, 0.43, 0.82]}, "seebeck_mass_in_electron_masses": {"300 K": [0.4, 0.41, 0.43, 0.93], "600 K": [0.42, 0.42, 0.45, 0.91], "900 K": [0.46, 0.46, 0.5, 0.88]}, "highest_power_factor_over_relaxation_time_1e10_W_per_m_K2_s": {"300 K": 3.9, "600 K": 10, "900 K": 20}, "doping_at_that_power_factor_per_cm3": {"300 K": 2e+19, "600 K": 1e+21, "900 K": 1e+21}, "seebeck_coefficient_at_that_power_factor_microvolt_per_K": {"300 K": -138, "600 K": -54, "900 K": -76}, "with_a_coefficient_of_at_least_100_microvolt_per_K": {"highest_power_factor_over_relaxation_time_1e10_W_per_m_K2_s": {"600 K": 10, "900 K": 18}, "doping_at_that_power_factor_per_cm3": {"600 K": 6e+19, "900 K": 4e+20}, "seebeck_coefficient_at_that_power_factor_microvolt_per_K": {"600 K": -145, "900 K": -100}}, "gap_of_these_bands_eV": 0.51}, "ground_state": {"method": "r²SCAN", "program": "dft", "energy_above_hull_meV_per_atom": 8, "magnetic_order": "none"}, "notes_on_the_results": {"notes": ["The bands are r²SCAN's, corrected by a fit to HSE06's own levels at 33 k-points. Near the edges the fit misses a point that is left out of it by about 4 meV, on average.", "The bands have a gap of 0.51 eV, against a gap of 0.34 eV in r²SCAN with spin–orbit coupling. HSE06 was made self-consistent on a thin k-mesh, which can widen a narrow gap by about 0.05 eV.", "Within 0.3 eV of their bottom, the conduction bands have minima at Γ (one valley, shared by 2 bands).", "The undoped crystal's own electrons and holes change the coefficient by 10 μV/K or more up to 10¹⁸ per cm³ at 600 K and up to 10¹⁹ at 900 K, and the second set's often at heavier doping and lower temperature too. Those values hang on the gap, and on giving electrons and holes the same relaxation time.", "The highest power factor is sought among the dopings of 10¹⁷ to 10²¹ per cm³ that give the coefficient the carriers' own sign, and leave the Fermi level within 0.5 eV of the gap. At 600 and 900 K it is still rising at one of those limits. At 600 and 900 K its coefficient is under 100 μV/K in size, so the carriers' own conduction of heat would leave a poor thermoelectric.", "The remaining notes are on the crystal's structure and ground state.", "In r²SCAN, a gap as narrow as this crystal's is often half the real one, or less."]}, "run_times": {"this_property": ["r²SCAN+SOC single point with band energies, 5 runs (20 atoms, 4×4×4 k-mesh): from 43 s (bands at 21 k-points) to 94 s (bands at 46 k-points) on 16 vCPUs, summing to 4.6 min.", "Gaussian-process model of a hybrid's correction to the bands, 3 runs: 1 s each on 4 vCPUs (AMD EPYC), summing to 3 s.", "HSE06+SOC single point with band energies, 5 runs (20 atoms, 2×2×2 k-mesh, bands at 6 k-points, light settings): 5.3 to 9.0 min each on 32 vCPUs (Intel Xeon), summing to 32 min.", "BoltzTraP2, band interpolation and Boltzmann transport (20 atoms, 22 bands, 60 irreducible k-points): 4 s on 4 vCPUs (AMD EPYC).", "BoltzTraP2, band interpolation and search for valleys (20 atoms, 22 bands, 60 irreducible k-points): 2 s on 4 vCPUs (AMD EPYC).", "Together these used 18 vCPU-hours."]}}